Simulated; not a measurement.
{"formula": "BaSrNi2O6", "space_group": "P-6m2", "property": "band gap under pressure", "method": {"name": "r²SCAN+U (U = 2.4 eV on Ni), from cells of slightly less and more volume with the shape and atoms relaxed, at 0 K", "program": "dft", "known_error": "In our tests of r²SCAN on nine mostly stiff crystals without moments, the gap's dE/d ln V was on average 1.0 eV from the measured one and its dE/dP 7 meV per GPa, though a soft crystal's error per GPa can be many times that."}, "notes": ["The remaining notes are on the crystal's structure and ground state.", "In a compound of low-spin Fe, Co or Ni without moments, the gap in r²SCAN+U can be too wide as well as too narrow."], "caution": "Some of these results are doubtful; see the notes after them.", "values": {"gap_slope_with_pressure_meV_per_GPa": null, "gap_slope_with_log_volume_eV": null, "least_direct_gap_slope_with_log_volume_eV": null, "hydrostatic_bulk_modulus_GPa": 101}, "structure": {"cell": {"a": 5.527, "c": 4.759}, "sites": [["Ba", "1a", 0, 0, 0], ["Sr", "1d", "1/3", "2/3", 0.5], ["Ni", "2i", "2/3", "1/3", 0.2498], ["O", "3j", 0.5162, 0.4838, 0], ["O", "3k", 0.8164, 0.1836, 0.5]], "relaxed_in": "r²SCAN+U (U = 2.4 eV on Ni)", "starting_structure": "a calculated one, made by putting other elements into a structure from the Materials Project or the Crystallography Open Database and relaxing it with the learned potential PET-OMat"}, "ground_state": {"method": "r²SCAN+U", "program": "dft", "energy_above_hull_meV_per_atom": 21, "band_gap_eV": 1.86, "magnetic_order": "none"}, "notes_on_the_results": {"notes": ["With 2% less and more volume (steps of 0.02 in ln V), and the shape and atoms relaxed, the pressure changes by +2.11 and −1.92 GPa, which is a bulk modulus of 101 GPa. Each 1% of volume changes a by 0.37% and c by 0.25%.", "The r²SCAN+U gap changes by −8 meV when squeezed and by −5 meV when stretched. Those make no single slope. The squeezed side alone gives a dE/d ln V of 0.41 eV and the stretched side −0.26, and neither counts as a result.", "The least direct gap changes by −7 meV when squeezed and by −2 meV when stretched. Those make no single slope. The squeezed side alone gives a dE/d ln V of 0.34 eV and the stretched side −0.09, and neither counts as a result.", "Its elastic constants didn't settle whether the structure is mechanically stable, and these results are for it with its symmetry kept."]}, "run_times": {"this_property": ["r²SCAN+U relaxation in a fixed cell, 5 runs (10 atoms, 392 k-points): from 11 s (2 steps) to 26 s (4 steps) on 4 vCPUs (AMD EPYC), summing to 89 s.", "r²SCAN+U single point with band energies, 3 runs (10 atoms, 392 k-points): from 9 s to 16 s (both of those: bands at 39 k-points) on 4 vCPUs (AMD EPYC), summing to 41 s.", "Together these used 8.7 vCPU-minutes."]}}